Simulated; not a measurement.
{"material": "amorphous HfAl₂O₅", "defect": "interstitial O", "method": "These results are calculated by density functional theory, in the hybrid HSE06 unless a key names another functional. The film is modelled by 6 periodic cells, with no surface, which were chosen from 8 for a low energy and a wide gap. First the learned potential PET-MAD-S 1.6 quenched them from the melt at about 70 K/ps, with springs to keep hot anions from pairing. r²SCAN then aged each by keeping whichever of over 100 local disturbances lowered it, and r²SCAN+rVV10 relaxed it to zero stress. Plain r²SCAN then relaxed its atoms once more. Each site is a random hollow of a cell. The film only relaxes about the defect, and isn't melted or annealed with it. The search can move the defect by a bond or more, and to another place at each charge. Our plane-wave PAW DFT code relaxed each charge at fixed volume and spin, first in r²SCAN (500 eV) from distorted starts and from the neighbouring charges' structures, and then in HSE06 (450 eV) from the best of those, at the k-point (¼, ¼, ¼), with Γ too for the band edges. Spin–orbit coupling and zero-point motion are left out. Charged cells have Kumagai and Oba's correction, and vertical levels that of Gake et al., both in our own code, with the film's dielectric constants from perturbation theory in r²SCAN, at Γ in one to three of its cells.", "known_error": "In our tests, mostly on vacancies, H and main-group guests in oxides and nitrides, a site's thermodynamic level in HSE06 moved by 0.05 eV in VASP at the same structures (root mean square), by 0.2 in a cell four times as large, and by 0.2 with 60% more starts, which moved a mean of six sites by 0.1. Most hardly moved, and a few by 1 eV or more. Those starts moved HSE06's vertical levels by 0.4 eV, and formation energies in both HSE06 and r²SCAN by 0.2, apart from two sites in Si₃N₄. Where we compared them, HSE06's gaps of such cells lay from about 1.5 eV under measured ones (SiO₂ and AlN) to about 1 over (Nb₂O₅), so whether a level near an edge is in a real film's gap isn't settled.", "check_against_measurements": "In HSE06, eleven vertical levels in amorphous oxides were 0.9 eV from measured absorption, photoemission and detrapping energies (root mean square), which misses our bar of 0.6, though an absorption also has the attraction that these leave out. The error in a change was 1.2 eV, against 2.1 for predicting none. HSE06's thermodynamic levels in two silicate glasses failed against redox potentials in melts: under 80% of pairs were in order, and changes were worse than predicting none. A melt compensates each charge and these cells don't, and the errors follow the defect's charge, by about 1 eV for each unit.", "definitions": "A level is the Fermi level at which two relaxed charges are equal in energy, whatever barrier lies between them. A vertical level keeps the atoms of its first charge, and has no attraction between electron and hole. Each method's edges are its own highest filled and lowest empty levels of the same cell with nothing added. They can be tail states, and they and the film's own traps can lie on the miscoordinated atoms that a fast quench leaves. U is the level at which a charge gains an electron less that at which it loses one. It is given only at sites where every carrier is on or beside the defect, so its mean needn't be the difference of the mean levels. A carrier counts as spread if under about half of it lies in a sphere of 15 atoms' volume. So small a cell can't hold a shallow, hydrogen-like state. A state with no unpaired electron is spin-restricted. Each method has its own state of each charge, which is the lowest that it found, except that one with a spread carrier has to be 0.7 eV lower to count, and one with a carrier trapped elsewhere 0.5 eV. Charges that weren't tried can be lower, as the film itself can trap further carriers. A bond is any contact within 0.45 Å of the covalent radii's sum that no third atom bridges at over 80°. Formation energies have the Fermi level at the method's own valence edge, and exchange atoms with O₂ molecules. They leave out what the glass itself gained, where undoing the defect shows a gain. An atom's spin or share is that in its Voronoi cell.", "charges_tried": ["+1", "0", "−1", "−2"], "site": "6 of 6", "place_angstrom": [0.24, 7.22, 10.81], "the_host_cells_atoms_by_number_of_bonds_in_r2scan": {"Al": {"4": 12, "5": 16}, "Hf": {"5": 1, "6": 6, "7": 6, "8": 1}, "O": {"2": 1, "3": 59, "4": 10}}, "structure_before_relaxing_made_from_the_r2scan_host": {"lattice_angstrom": [[10.791, 0.1, -0.042], [0.098, 10.955, 0.252], [-0.041, 0.252, 10.757]], "positions_angstrom": {"Al1": [6.26, 1.24, 0.0], "Al2": [2.2, 8.17, 2.0], "Al3": [8.25, 2.68, 8.55], "Al4": [1.73, 4.39, 8.65], "Al5": [5.03, 7.85, 1.93], "Al6": [6.22, 3.87, 6.17], "Al7": [8.32, 8.06, 10.44], "Al8": [5.21, 2.36, 2.54], "Al9": [2.79, 6.66, 9.93], "Al10": [5.79, 10.55, 2.61], "Al11": [7.37, 8.32, 4.0], "Al12": [9.44, 3.88, 0.47], "Al13": [7.8, 1.38, 5.52], "Al14": [8.97, 5.98, 2.09], "Al15": [10.79, 7.15, 8.44], "Al16": [3.87, 10.4, 11.01], "Al17": [1.21, 5.73, 1.28], "Al18": [8.58, 11.52, 2.58], "Al19": [5.78, 8.23, 9.68], "Al20": [8.44, 5.61, 4.8], "Al21": [10.71, 4.69, 6.47], "Al22": [3.26, 4.06, 3.18], "Al23": [4.01, 8.1, 4.74], "Al24": [6.09, 8.08, 6.47], "Al25": [4.8, 5.66, 8.22], "Al26": [1.66, 9.48, 9.8], "Al27": [0.92, 7.46, 5.62], "Al28": [5.47, 5.59, 3.84], "Hf29": [10.23, 8.89, 2.64], "Hf30": [9.37, 9.44, 5.95], "Hf31": [7.17, 10.64, 8.34], "Hf32": [10.33, 0.57, 7.71], "Hf33": [10.05, 2.88, 3.55], "Hf34": [2.32, 0.38, 2.7], "Hf35": [3.43, 1.25, 8.37], "Hf36": [2.83, 5.14, 5.9], "Hf37": [5.97, 4.76, 0.58], "Hf38": [10.67, 1.09, 0.13], "Hf39": [4.91, 0.54, 5.57], "Hf40": [1.71, 1.91, 5.59], "Hf41": [2.41, 3.09, 0.57], "Hf42": [7.77, 5.65, 8.47], "O43": [0.86, 5.72, 5.5], "O44": [2.72, 6.77, 0.94], "O45": [7.21, 1.45, 9.35], "O46": [5.57, 7.2, 4.8], "O47": [9.09, 5.53, 6.43], "O48": [10.81, 8.14, 6.98], "O49": [5.6, 0.9, 3.52], "O50": [2.68, 7.49, 5.71], "O51": [5.9, 4.79, 9.34], "O52": [7.29, 10.73, 6.12], "O53": [8.58, 4.13, 9.64], "O54": [1.34, 9.62, 2.91], "O55": [8.56, 1.6, 7.09], "O56": [5.67, 6.25, 2.12], "O57": [6.11, 2.66, 1.03], "O58": [10.48, 11.08, 5.95], "O59": [9.45, 4.78, 3.56], "O60": [13.15, 9.38, 0.61], "O61": [-0.23, 8.3, 4.61], "O62": [5.24, 0.49, 7.6], "O63": [3.12, 10.33, 9.27], "O64": [6.23, 6.52, 7.42], "O65": [3.43, 2.3, 2.33], "O66": [1.74, 5.21, 10.32], "O67": [4.63, 0.95, 10.21], "O68": [6.18, 8.89, 2.85], "O69": [10.48, 3.11, 5.49], "O70": [4.88, 9.38, 5.66], "O71": [2.99, 0.43, 4.6], "O72": [7.94, 4.74, 1.31], "O73": [0.72, 7.22, 2.28], "O74": [6.04, 8.93, 8.05], "O75": [3.65, 8.19, 3.02], "O76": [0.9, 1.64, 3.52], "O77": [6.84, 4.92, 4.86], "O78": [8.54, 1.55, 3.9], "O79": [2.66, 2.94, 9.29], "O80": [6.27, 2.23, 5.59], "O81": [9.27, 2.2, 1.54], "O82": [0.21, 5.32, 8.19], "O83": [8.55, 9.76, 3.69], "O84": [9.18, 7.19, 9.13], "O85": [7.08, 11.22, 1.61], "O86": [5.12, 3.91, 3.25], "O87": [10.29, 5.37, 1.04], "O88": [3.62, 1.88, 6.47], "O89": [7.38, 3.86, 7.48], "O90": [9.89, 10.69, 1.68], "O91": [5.02, 8.71, 0.38], "O92": [1.57, 3.71, 6.96], "O93": [3.66, 5.63, 4.08], "O94": [1.4, 7.78, 9.37], "O95": [8.26, 6.88, 3.54], "O96": [2.59, 3.49, 4.71], "O97": [9.1, 9.95, 7.92], "O98": [0.3, 10.55, 9.79], "O99": [7.71, 8.2, 5.74], "O100": [4.42, 7.06, 9.39], "O101": [9.05, 7.74, 1.29], "O102": [0.27, 3.23, 10.95], "O103": [1.8, 1.01, 0.75], "O104": [1.81, 4.34, 2.19], "O105": [6.94, 6.92, 10.24], "O106": [2.96, 5.63, 8.12], "O107": [7.37, 9.47, 10.03], "O108": [9.83, 1.94, 9.12], "O109": [1.49, 0.99, 7.46], "O110": [4.17, 10.64, 2.01], "O111": [4.07, 4.28, 0.65], "O112": [4.7, 4.6, 6.67], "O113": [0.24, 7.22, 10.81]}}, "gap_in_hse06_ev": 5.51, "gap_in_r2scan_ev": 4.44, "levels": [{"charges": "+1/0", "above_valence_edge_in_hse06_ev": 0.91, "below_conduction_edge_in_hse06_ev": 4.6, "above_valence_edge_in_r2scan_ev": 0.15, "notes_on_hse06": ["Here a carrier lies mainly on the film's atoms beyond the defect's first neighbours at charge +1, in a trap that the film has anyway or that the defect made, or the defect has moved."]}, {"charges": "0/−1", "above_valence_edge_in_hse06_ev": 1.82, "below_conduction_edge_in_hse06_ev": 3.69, "above_valence_edge_in_r2scan_ev": 0.8}, {"charges": "−1/−2", "above_valence_edge_in_hse06_ev": 1.53, "below_conduction_edge_in_hse06_ev": 3.98, "above_valence_edge_in_r2scan_ev": 0.78}, {"charges": "0/−2", "above_valence_edge_in_hse06_ev": 1.68, "below_conduction_edge_in_hse06_ev": 3.83, "above_valence_edge_in_r2scan_ev": 0.79}], "vertical_levels": [{"from_charge": "−1", "to_charge": "−2", "above_valence_edge_in_hse06_ev": 3.69, "below_conduction_edge_in_hse06_ev": 1.82}], "u_by_charge_in_hse06_ev": {"−1": -0.29}, "states_in_hse06": [{"charge": "+1", "unpaired_electrons": 1, "carriers": "some trapped elsewhere in the film", "lowest_of_the_charges_tried_at_fermi_levels": "below 0.91 eV", "formation_energy_in_hse06_ev": 0.25, "formation_energy_in_r2scan_ev": 0.85, "correction_included_in_hse06_ev": 0.23, "bonds_of_the_added_O": "O at 1.49, Al at 1.82, Hf at 2.27 Å", "O_atoms_that_moved_over_1.2_angstrom_and_may_have_moved_the_defect": 1, "new_bonds_between_anions": ["O101–O113 at 1.49 Å"], "atoms_with_most_spin": [{"atom": "O111", "spin": 0.83, "from_the_added_atom_angstrom": 6.4, "bonds": "Hf at 2.13, Hf at 2.17 Å"}, {"atom": "O57", "spin": 0.12, "from_the_added_atom_angstrom": 6.6, "bonds": "Al at 1.77, Al at 1.80, Hf at 2.22 Å"}], "other_minima": [{"uncorrected_energy_over_this_in_hse06_ev": 0.33, "unpaired_electrons": 1}, {"uncorrected_energy_over_this_in_hse06_ev": 1.25, "unpaired_electrons": 3}], "unpaired_electrons_tried_in_either_method": [1, 3], "starts": {"HSE06": 5, "r²SCAN": 19}, "largest_force_ev_per_angstrom": 0.031, "relaxed_positions_of_atoms_that_moved_over_0.15_angstrom": {"Al7": [8.41, 8.14, 10.27], "Al12": [9.56, 3.93, 0.38], "Al14": [9.07, 5.86, 2.18], "Al18": [8.44, 11.27, 2.75], "Hf37": [6.19, 4.89, 0.5], "O57": [5.98, 2.74, 0.98], "O58": [10.33, 11.09, 5.95], "O81": [9.48, 2.44, 1.52], "O84": [9.16, 7.17, 8.98], "O90": [9.87, 10.83, 1.83], "O101": [8.95, 7.69, 1.43], "O102": [0.34, 3.27, 10.71], "O113": [-0.91, 8.47, 11.29]}}, {"charge": "0", "unpaired_electrons": 0, "carriers": "on or beside the defect", "lowest_of_the_charges_tried_at_fermi_levels": "above 0.91 eV and below 1.68 eV", "formation_energy_in_hse06_ev": 1.16, "formation_energy_in_r2scan_ev": 0.99, "bonds_of_the_added_O": "O at 1.49, Al at 1.81, Al at 1.93 Å", "new_bonds_between_anions": ["O94–O113 at 1.49 Å"], "other_minima": [{"uncorrected_energy_over_this_in_hse06_ev": 0.34, "unpaired_electrons": 0}, {"uncorrected_energy_over_this_in_hse06_ev": 0.61, "unpaired_electrons": 2, "carriers": "some trapped elsewhere in the film"}], "unpaired_electrons_tried_in_either_method": [0, 2], "starts": {"HSE06": 5, "r²SCAN": 26}, "largest_force_ev_per_angstrom": 0.015, "relaxed_positions_of_atoms_that_moved_over_0.15_angstrom": {"Al9": [3.12, 6.32, 10.26], "O57": [5.99, 2.72, 0.95], "O84": [9.05, 7.16, 9.05], "O86": [5.1, 3.98, 3.12], "O94": [2.02, 7.73, 9.27], "O100": [4.54, 6.96, 9.44], "O106": [3.05, 5.5, 8.09], "O111": [4.0, 4.54, 0.35], "O113": [0.68, 7.79, 9.92]}}, {"charge": "−1", "unpaired_electrons": 1, "carriers": "on or beside the defect", "formation_energy_in_hse06_ev": 2.98, "formation_energy_in_r2scan_ev": 1.79, "correction_included_in_hse06_ev": 0.05, "bonds_of_the_added_O": "Al at 2.01, Al at 2.20, Hf at 2.37 Å", "O_atoms_that_moved_over_1.2_angstrom_and_may_have_moved_the_defect": 1, "atoms_with_most_spin": [{"atom": "O113", "spin": 0.81}, {"atom": "O98", "spin": 0.12, "from_the_added_atom_angstrom": 2.3, "bonds": "Al at 1.75, Hf at 2.08, Hf at 2.14 Å"}], "other_minima": [{"uncorrected_energy_over_this_in_hse06_ev": 3.08, "unpaired_electrons": 1, "carriers": "some trapped elsewhere in the film"}], "unpaired_electrons_tried_in_either_method": [1], "starts": {"HSE06": 3, "r²SCAN": 24}, "largest_force_ev_per_angstrom": 0.039, "relaxed_positions_of_atoms_that_moved_over_0.15_angstrom": {"Al7": [8.6, 8.16, 10.45], "Al26": [1.5, 9.43, 9.94], "Hf29": [10.23, 8.9, 2.46], "O95": [8.15, 6.78, 3.63], "O98": [0.33, 10.72, 9.75], "O101": [8.86, 7.63, 1.46], "O113": [-0.4, 8.87, 10.9]}}, {"charge": "−2", "unpaired_electrons": 0, "lowest_of_the_charges_tried_at_fermi_levels": "above 1.68 eV", "formation_energy_in_hse06_ev": 4.51, "formation_energy_in_r2scan_ev": 2.57, "correction_included_in_hse06_ev": 0.28, "bonds_of_the_added_O": "Al at 1.83, Al at 1.86, Hf at 2.21 Å", "O_atoms_that_moved_over_1.2_angstrom_and_may_have_moved_the_defect": 1, "other_minima": [{"uncorrected_energy_over_this_in_hse06_ev": 0.14, "unpaired_electrons": 0}], "unpaired_electrons_tried_in_either_method": [0], "starts": {"HSE06": 3, "r²SCAN": 11}, "largest_force_ev_per_angstrom": 0.011, "relaxed_positions_of_atoms_that_moved_over_0.15_angstrom": {"Al7": [8.83, 8.25, 10.52], "Al11": [7.55, 8.37, 3.88], "Al14": [8.82, 5.96, 2.17], "Al19": [5.93, 8.16, 9.74], "Al22": [3.31, 4.13, 2.99], "Al26": [1.22, 9.37, 10.11], "Al27": [0.81, 7.42, 5.43], "Hf29": [10.25, 8.91, 2.38], "O46": [5.39, 7.08, 4.99], "O48": [10.74, 8.07, 6.86], "O50": [2.56, 7.51, 5.57], "O51": [5.73, 4.73, 9.41], "O61": [-0.39, 8.28, 4.49], "O63": [2.98, 10.34, 9.33], "O73": [0.76, 7.16, 2.45], "O90": [9.91, 10.84, 1.68], "O95": [8.09, 6.74, 3.66], "O98": [0.39, 10.87, 9.71], "O101": [8.72, 7.67, 1.54], "O107": [7.5, 9.37, 10.03], "O108": [9.83, 2.08, 9.04], "O111": [3.99, 4.36, 1.01], "O113": [-0.3, 8.79, 11.0]}}]}